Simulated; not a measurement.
{"formula": "Y5Ni2Ga", "space_group": "I4/mcm", "property": "relaxed structure and formation energy", "method": {"name": "r²SCAN", "program": "dft", "known_error": "On alloys and other crystals with few anions or none in our tests, it missed measured formation enthalpies by 0.05 eV per atom and volumes by 1.5% on average. Its competing phases and elements may have used any of our builds. Put on one zero, their energies agreed within 0.13 meV per atom in nine of ten, but about one magnetic run in fifty ended in another state."}, "notes": ["A learned potential took the relaxation's first steps, and DFT finished it. No distortion of lower symmetry was looked for, except any that an order of spins or orbitals brings, so the crystal may be unstable against one.", "The hull is built from a list of measured and predicted phases of these elements, in the same method. Most of those were relaxed by a learned potential and then loosely by DFT, which in a few left the potential's cell as it was.", "In our tests the cohesive energies of 22 transition metals missed by 0.4 eV per atom on average, and a compound carries its elements' errors in proportion.", "The states at the Fermi level are averaged over about 0.1 eV.", "A label such as Y1 counts that element's sites, in the structure's order.", "The formation energy is relative to hcp Y (ferromagnetic in r²SCAN, unlike the real metal; the moments lower that metal by about 40 meV per Y atom), ferromagnetic fcc Ni and α-Ga.", "Our list of phases has no other structure of this formula, so none was compared."], "caution": "Some of these results are doubtful; see the notes after them.", "values": {"formation_energy_eV_per_atom": -0.373, "energy_above_hull_meV_per_atom": 25, "cohesive_energy_eV_per_atom": 4.47, "band_gap_eV": 0.0, "states_at_fermi_level_per_eV_per_atom": 0.93, "unenhanced_sommerfeld_coefficient_mJ_per_K2_per_mol_of_atoms": 2.19, "density_g_per_cm3": 5.54, "volume_Å3_per_atom": 23.67, "magnetic_order": "ferromagnetic", "kind_of_order_is_decided_in_this_method": false, "net_moment_μB_per_formula_unit": 0.37, "dimensions_of_bonding": 3, "is_polar": false, "nearest_neighbours_Å": {"Ni–Ni": 2.66, "Y–Ni": 2.85, "Y–Ga": 3.2}, "neighbours": {"Y1": "4 Ni at 3.01 Å, 2 Ga at 3.27 Å and 8 Y at 3.38 Å", "Y2": "3 Ni (2 at 2.85 and 1 at 2.94 Å), 2 Ga at 3.20 Å and 5 Y at 3.38 to 3.64 Å", "Ni": "1 Ni at 2.66 Å and 8 Y (4 at 2.85, 2 at 2.94 and 2 at 3.01 Å)", "Ga": "10 Y (8 at 3.20 and 2 at 3.27 Å)"}, "lowest_mixture_of_other_formulas": [{"formula": "Y3Ni", "space_group": "Pnma", "share_of_atoms": 0.375, "formation_energy_eV_per_atom": -0.206, "structure_is_from": "the Materials Project"}, {"formula": "Y3Ga2", "space_group": "I4/mcm", "share_of_atoms": 0.312, "formation_energy_eV_per_atom": -0.653, "structure_is_from": "the Materials Project"}, {"formula": "YNi", "space_group": "Pnma", "share_of_atoms": 0.312, "formation_energy_eV_per_atom": -0.374, "structure_is_from": "the Materials Project"}], "energy_above_that_mixture_meV_per_atom": 25}, "structure": {"cell": {"a": 7.609, "c": 13.082}, "sites": [["Y", "4c", 0, 0, 0], ["Y", "16l", 0.1625, 0.6625, 0.1392], ["Ni", "8h", 0.3764, 0.8764, 0], ["Ga", "4a", 0, 0, 0.25]], "relaxed_in": "r²SCAN", "before_relaxation": {"source": "a calculated one from the Alexandria database", "space_group": "I4/mcm", "cell": {"a": 7.625, "c": 13.139}, "sites": [["Y", "4c", 0, 0, 0], ["Y", "16l", 0.1619, 0.6619, 0.1399], ["Ni", "8h", 0.3749, 0.8749, 0], ["Ga", "4a", 0, 0, 0.25]]}}, "notes_on_the_results": {"notes": ["The relaxed crystal is itself among the listed phases, one from Alexandria.", "The magnetic order is undecided, since the lowest states are too close to rank with confidence. DFT often gives a metal weak moments that the real one lacks, so this one's may not be real."]}, "run_times": {"relaxation_and_ground_state": ["The learned potential PET-OMat, first guess at the structure, which DFT may not use (16 atoms): 11 s on 4 vCPUs (AMD EPYC).", "r²SCAN single point, 3 runs (16 atoms): from 17 s (5×5×5 k-mesh, light settings) to 30 s (245 k-points) on 4 vCPUs (AMD EPYC), summing to 70 s.", "r²SCAN single point, 8 runs (16 atoms, spin-polarised): from 14 s to 1.8 min (both of those: 5×5×5 k-mesh, light settings) on 16 vCPUs (AMD EPYC), summing to 4.6 min.", "r²SCAN relaxation (16 atoms, 5×5×5 k-mesh, 5 steps): 16 s on 16 vCPUs (AMD EPYC).", "r²SCAN single point with band energies (16 atoms, 245 k-points, bands at 70 k-points, spin-polarised): 45 s on 16 vCPUs (AMD EPYC).", "Together these used 95 vCPU-minutes."]}}